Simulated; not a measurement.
{"formula": "Cs3Rb2NpS6", "space_group": "C2/m", "property": "electric field gradients and quadrupole couplings", "method": {"name": "r²SCAN+rVV10", "program": "dft", "known_error": "In our tests on 74 crystals, 83 quadrupole couplings of various elements lay typically 10% from the measured ones, and within 25% four times in five, though small ones can be far off."}, "notes": ["The gradients are for atoms at rest. Vzz is the tensor's principal value of largest size. A coupling is the size of eQVzz/h, for the isotope's tabulated quadrupole moment Q (Stone, IAEA, INDC(NDS)-0833, 2021). A site's number counts its element's sites in the structure's order.", "Spin–orbit coupling is left out, which can move the gradients at and beside Np. In our tests it moved some heavy elements' by next to nothing, and Bi's in Bi₂Se₃ by over half.", "The remaining notes are on the crystal's structure and ground state.", "With spin–orbit coupling a gap in r²SCAN+rVV10 is usually too narrow, so it needn't be nearer the real one than the gap without."], "caution": "The crystal's structure or ground state is in some doubt; see the notes after the results.", "values": {"sites": {"Cs1": {"Vzz_1e21_V_per_m2": -16.7, "asymmetry": 0.28, "isotope": "133Cs", "quadrupole_coupling_size_MHz": 1.39, "highest_NQR_line_MHz": 0.295}, "Cs2": {"Vzz_1e21_V_per_m2": -9.01, "asymmetry": 0.32, "isotope": "133Cs", "quadrupole_coupling_size_MHz": 0.748, "highest_NQR_line_MHz": 0.159}, "Rb": {"Vzz_1e21_V_per_m2": 4.9, "asymmetry": 0.33, "Vzz_axis": "at 63° to its shortest bond (to S)", "isotope": "87Rb", "quadrupole_coupling_size_MHz": 15.8, "highest_NQR_line_MHz": 8.05}, "Np": {"Vzz_1e21_V_per_m2": null}, "S1": {"Vzz_1e21_V_per_m2": 2.97, "asymmetry": 0.07, "isotope": "33S", "quadrupole_coupling_size_MHz": 4.99, "highest_NQR_line_MHz": 2.5}, "S2": {"Vzz_1e21_V_per_m2": 2.93, "asymmetry": 0.04, "isotope": "33S", "quadrupole_coupling_size_MHz": 4.92, "highest_NQR_line_MHz": 2.46}}}, "structure": {"cell": {"a": 7.962, "b": 13.475, "c": 7.959, "beta": 108.64}, "sites": [["Cs", "2a", 0, 0, 0], ["Cs", "4g", 0, 0.3161, 0], ["Rb", "4h", 0, 0.1629, 0.5], ["Np", "2d", 0, 0.5, 0.5], ["S", "4i", 0.3121, 0, 0.7009], ["S", "8j", 0.1937, 0.3684, 0.6893]], "relaxed_in": "r²SCAN+rVV10", "starting_structure": "a calculated one from the Alexandria database"}, "ground_state": {"method": "r²SCAN+rVV10", "program": "dft", "energy_above_hull_meV_per_atom": 123, "magnetic_order": "none"}, "notes_on_the_results": {"notes": ["In 10²¹ V/m², Vzz comes out as −3.42 (asymmetry 0.06) at Np. That isn't given as a value, since the f shell may be partly filled, and this calculation can't be relied on for which of its orbitals are filled.", "The remaining notes are on the crystal's structure and ground state.", "At its size, the gap in r²SCAN+rVV10 is typically 20 to 40% too narrow, by our tests, and can be under half the real one."]}, "run_times": {"this_property": ["r²SCAN+rVV10 single point with electric field gradients (12 atoms, 96 k-points): 24 s on 16 vCPUs (Intel Xeon)."]}}